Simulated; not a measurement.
{"formula": "CaAu2Sb", "space_group": "Pmmm", "property": "plasma frequency and Fermi velocity", "method": {"name": "r²SCAN", "program": "The DFT code and BoltzTraP2 26.3.1", "known_error": "In our tests on 28 metals, its plasma frequencies missed the measured ones by 13% in the median and were mostly too high, most of all in the magnets Fe and FeSn, at 1.7 and 2.6 times the measured."}, "notes": ["BoltzTraP2 interpolated the bands from 900 irreducible k-points. The sums over the Fermi surface are at 300 K, without spin–orbit coupling. The plasma frequency is Drude's, unscreened. All electrons are taken to have one mean free path λ, which isn't calculated. Correlations that make electrons heavier are left out."], "values": {"plasma_frequency_eV": 4.98, "rms_fermi_velocity_1e5_m_per_s": 10.1, "resistivity_times_mean_free_path_1e-16_ohm_m2": 21.0, "lowest_plasma_frequency_eV": 3.01, "highest_plasma_frequency_eV": 6.03, "resistivity_times_mean_free_path_along_best_axis_1e-16_ohm_m2": 15.4, "resistivity_times_mean_free_path_along_worst_axis_1e-16_ohm_m2": 44.1}, "structure": {"cell": {"a": 3.467, "b": 4.711, "c": 5.707}, "sites": [["Ca", "1a", 0, 0, 0], ["Au", "2t", 0.5, 0.5, 0.2358], ["Sb", "1d", 0.5, 0, 0.5]], "relaxed_in": "r²SCAN", "starting_structure": "a calculated one from the Alexandria database"}, "ground_state": {"method": "r²SCAN", "program": "dft", "energy_above_hull_meV_per_atom": 95, "magnetic_order": "none"}, "notes_on_the_results": {"notes": ["The plasma frequency is 6.03 eV along a, 5.39 along b and 3.01 along c, with a root mean square of 4.98. On their own k-mesh, these sums have 0.22 states per eV and atom at the Fermi level.", "The resistivity times λ is 15.4 × 10⁻¹⁶ Ω m² along a, 18.2 along b and 44.1 along c, with a harmonic mean of 21.0."]}, "run_times": {"this_property": ["r²SCAN single point with band energies, 4 runs (4 atoms, 480 k-points): from 10 s (bands at 140 k-points) to 15 s (bands at 320 k-points) on 4 vCPUs (Intel Xeon), summing to 53 s.", "r²SCAN single point with band energies (4 atoms, 480 k-points, bands at 900 k-points): 8 s on 16 vCPUs (Intel Xeon).", "BoltzTraP2, band interpolation and Boltzmann transport, 3 runs (4 atoms, 3 bands): from 8 s (140 irreducible k-points) to 10 s (900 irreducible k-points) on 4 vCPUs (Intel Xeon), summing to 26 s.", "Together these used 7.4 vCPU-minutes."]}}